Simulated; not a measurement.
{"formula": "CaY3Au2", "space_group": "Pmc2_1", "property": "plasma frequency and Fermi velocity", "method": {"name": "r²SCAN", "program": "The DFT code and BoltzTraP2 26.3.1", "known_error": "In our tests on 28 metals, its plasma frequencies missed the measured ones by 13% in the median and were mostly too high, most of all in the magnets Fe and FeSn, at 1.7 and 2.6 times the measured."}, "notes": ["BoltzTraP2 interpolated the bands from 300 irreducible k-points. The sums over the Fermi surface are at 300 K, without spin–orbit coupling. The plasma frequency is Drude's, unscreened. All electrons are taken to have one mean free path λ, which isn't calculated. Correlations that make electrons heavier are left out."], "structure": {"cell": {"a": 4.936, "b": 8.917, "c": 7.334}, "sites": [["Ca", "2a", 0, 0.077, 0], ["Y", "2a", 0, 0.3306, 0.3709], ["Y", "2b", 0.5, 0.1717, 0.6645], ["Y", "2b", 0.5, 0.4247, 0.0333], ["Au", "2a", 0, 0.3549, 0.7654], ["Au", "2b", 0.5, 0.1548, 0.2711]], "relaxed_in": "r²SCAN", "starting_structure": "a calculated one from the Alexandria database"}, "values": {"plasma_frequency_eV": 2.13, "rms_fermi_velocity_1e5_m_per_s": 2.32, "resistivity_times_mean_free_path_1e-16_ohm_m2": 27.1, "lowest_plasma_frequency_eV": 1.29, "highest_plasma_frequency_eV": 3.04, "resistivity_times_mean_free_path_along_best_axis_1e-16_ohm_m2": 13.9, "resistivity_times_mean_free_path_along_worst_axis_1e-16_ohm_m2": 66.8}, "ground_state": {"method": "r²SCAN", "program": "dft", "energy_above_hull_meV_per_atom": 14, "magnetic_order": "none"}, "notes_on_the_results": {"notes": ["The plasma frequency is 3.04 eV along a, 1.64 along b and 1.29 along c, with a root mean square of 2.13. On their own k-mesh, these sums have 0.86 states per eV and atom at the Fermi level.", "The resistivity times λ is 13.9 × 10⁻¹⁶ Ω m² along a, 41.9 along b and 66.8 along c, with a harmonic mean of 27.1."]}, "run_times": {"this_property": ["r²SCAN single point with band energies, 5 runs (12 atoms, 144 k-points): from 19 s (bands at 52 k-points) to 37 s (bands at 320 k-points) on 16 vCPUs, summing to 2.5 min.", "BoltzTraP2, band interpolation and Boltzmann transport, 3 runs (12 atoms, 8 bands): from 4 s (52 irreducible k-points) to 4 s (300 irreducible k-points) on 4 vCPUs (AMD EPYC), summing to 12 s.", "Together these used 41 vCPU-minutes."]}}